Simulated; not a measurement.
{"formula": "Hf5Ge3", "space_group": "P6_3/mcm", "property": "surface energy and work function", "of": {"face": "(0 0 0 1)", "termination": "half a plane of Hf, with Hf3Ge3 at 1.38 Å beneath it as cut"}, "method": {"name": "r²SCAN on a slab", "program": "dft", "known_error": "In our r²SCAN tests, work functions were 0.2 eV too low on average and up to 0.7 (37 faces of 16 crystals), and five elements' mean surface energies within 21% of measurement; compounds' are untested."}, "notes": ["The surface stress is rough: in our test on one face of a metal, it went from 0.8 to 1.9 N/m with the mesh and the thickness.", "The cut leaves half of one plane on each side, and a face that ends in a whole plane can have very different values.", "The cut breaks 25.5 Hf–Hf (2.77 to 3.42 Å) and 21.9 Hf–Ge (2.82 to 2.97 Å) bonds per nm², for the two new faces together.", "The slab is bare and stoichiometric. A learned potential (PET-OMat) chose its cut and starting positions, from which r²SCAN relaxed it. A reconstruction may have been missed, and no other thickness was tried.", "The values leave out spin–orbit coupling."], "values": {"surface_energy_J_per_m2": 1.89, "work_function_eV": 3.45, "tensile_surface_stress_averaged_over_directions_N_per_m": 2.2, "outer_atoms_move_out_from_slab_middle_A": {"Hf": -0.05}}, "structure": {"cell": {"a": 7.96, "c": 5.53}, "sites": [["Hf", "4d", "1/3", "2/3", 0], ["Hf", "6g", 0.2525, 0, 0.25], ["Ge", "6g", 0.6109, 0, 0.25]], "relaxed_in": "r²SCAN", "starting_structure": "a calculated one from the Materials Project", "slab": {"atoms": 64, "thickness_A": 11.1, "surface_cell": {"a": 7.96, "b": 13.79, "gamma": 90.0}}}, "ground_state": {"method": "r²SCAN", "program": "dft", "energy_above_hull_meV_per_atom": 8, "magnetic_order": "none"}, "notes_on_the_results": {"notes": ["Another cut of this face gives 1.9 J/m², as the mean of its two sides."]}, "run_times": {"this_property": ["The learned potential PET-OMat, first guess at the structure, which DFT may not use (16 atoms): 8 s on 4 vCPUs (Intel Xeon).", "The learned potential PET-OMat, screening and relaxations of candidate slabs, 3 runs (at most 112 atoms): from 46 s (1 face) to 2.3 min (11 faces) on 16 vCPUs, summing to 4.0 min.", "r²SCAN relaxation in a fixed cell, 3 runs (cell with vacuum): from 47 s (32 atoms, 35 k-points, 4 steps) to 2.5 min (64 atoms, 15 k-points, 5 steps) on 16 vCPUs (Intel Xeon), summing to 4.1 min.", "r²SCAN single point, 6 runs: from 40 s (16 atoms, 588 k-points) to 6.9 min (16 atoms, 672 k-points) on 4 vCPUs, summing to 25 min.", "r²SCAN single point (64 atoms, 28 k-points, cell with vacuum): 3.2 min on 16 vCPUs (Intel Xeon).", "r²SCAN relaxation in a fixed cell, 2 runs (48 atoms, 20 k-points, cell with vacuum, 6 steps): 2.4 to 5.7 min each on 16 vCPUs (Intel Xeon).", "r²SCAN single point, 2 runs (48 atoms, 42 k-points, cell with vacuum): 4.2 to 5.3 min each on 16 vCPUs (Intel Xeon).", "Together these used 9.4 vCPU-hours.", "These runs were for 5 cuts of its faces together."]}}